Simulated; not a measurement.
{"title": "Selective deposition: a molecule's loss from a full layer of PhCOOH [benzoic acid] on amorphous HfO₂ with 6.7 OH per nm², by heat", "notation": "A star marks what is bound to the surface. Where an atom or a bond is called the face's, it may be the layer's.", "scope": "Only a few sorts of loss were searched, and “the by-product” is whatever leaves the layer. The molecule's going back as it came isn't among them. A step that takes a proton of the face's was tried only for a molecule with one nearby. No other isomer of what leaves was searched.", "series": [{"series": "Selective deposition: a molecule's loss from a layer of PhCOOH [benzoic acid] on each surface, by heat", "what_changes": "the surface"}, {"series": "Selective deposition: a molecule's loss from a layer of each inhibitor on amorphous HfO₂ with 6.7 OH per nm², by heat", "what_changes": "the inhibitor"}], "method": {"slab": "The slab was cut from a glass that the learned potential PET-MAD-S 1.6 quenched from the melt, and that r²SCAN+rVV10 relaxed to zero stress. Its lower part is held, and carries three split water molecules. That potential placed the water, and annealed the slab, and r²SCAN+rVV10 then chose among several forms. It carries a layer of C₇H₅O₂ from PhCOOH, held by O–Hf bonds, in place of some of the face's OH (PhCOOH + OH* → C₇H₅O₂* + H₂O), with 6 in the cell, or 5.0 per nm². Learned potentials proposed that packing, and it's full by our own criterion. For each sort of loss up to three molecules were tried, from the half that the potential finds better held (or the nearest pairs, for a disulfide), and the easiest is given. A weaker one may go sooner, and the last ones later. For this record DFT relaxed all but the 49 held atoms of the slab's 177 (Hf₂₈C₄₂H₃₈O₆₉), in a periodic cell of 11.05 by 10.82 Å at 92° (1.19 nm²) that is 35 Å high.", "dft": "Plane-wave PAW DFT, with a cutoff of 540 eV (around which the plane waves fade out), the Γ point alone, Gaussian smearing of 0.01 eV and a dipole correction. Each gas is one molecule in a box, at the same cutoff. Structures were converged on r²SCAN+rVV10's own forces, to 0.03 eV/Å unless a doubt says otherwise, by our optimiser, in which a learned potential only chooses the next point. Each energy is then a single point with a search for lower electronic states, magnetic ones included. The values in HSE06-D3(BJ), optB88-vdW, rev-vdW-DF2 and ωB97M-V are such single points on r²SCAN+rVV10's structures, and not those methods' own minima or saddles.", "search_for_reactions": "The sorts of reaction were chosen by rule, from the molecule's groups and the face's sites. Each was searched with the potential PET-MAD (PET-MAD-S 1.6, learned from r²SCAN without spin), with D3(BJ) added, from many conformers at a few sites of each kind, by climbing from half-made bonds and by driving them. DFT followed the likeliest paths of the likeliest sorts, going by their tops and by how firmly their products are held. A product is its own path's, and a lower one may lie at another site. A saddle has a negative curvature in DFT, and was followed down on both sides. No barrier was searched for between the layer and a path's own start. A lower path, or another reaction altogether, may exist.", "warnings": "The optimiser's points go through the program's interface for dynamics, which can warn of a trajectory's energy whenever the search jumps to an unrelated structure. A real change of electronic state at a given structure shows against its single point, and is then listed as a doubt.", "states": "All of these are r²SCAN+rVV10's, unless a key names another method. An atom's number is its place in the cell, and a bonded neighbour is any atom within about 1.3 times the sum of the covalent radii, which at a saddle can be a mere contact. Energies count from the surface before the step, with any arriving gas far away. An imaginary wavenumber is from DFT's curvature along a direction that the optimiser's model gave, so its size is a lower limit. A slab's gap and edges are those of the whole thin slab at its k-points, surface states and underside included, so they aren't the material's own. Where a molecule has no bound empty level, its LUMO is a state of its box. The dipole is the whole cell's, and is positive where its positive end is on top. Lists of vibrations hold the other atoms still, and so can give a smaller imaginary one. Positions are those of the molecule and the atoms that hold it, with the vacuum along +z."}, "known_errors": ["This method's transition states missed our check against measurements: r²SCAN+rVV10 put 18 of 19, mostly of small molecules on silicon and metals, lower against the gas than experiments do, and was off by 0.38 eV on average (76% of their mean size, or 3.7 decades in a rate at 250 °C), and rev-vdW-DF2 by 0.30 eV (59%). A second check judged r²SCAN+rVV10's mean errors by pass marks that we fixed beforehand. Its measurements are mostly of small molecules, and its desorptions mostly of weakly bound ones, near 200 K. The 55 free-energy barriers to desorption from metals were 22% off, mostly too high, which passes, but is no better than guessing one value for all (rev-vdW-DF2 was 30% off, mostly too low, and misses). Without Au and Ag r²SCAN+rVV10's error is 32%, which would miss. The 31 on bare oxides and graphite were 18% off, which passes (rev-vdW-DF2 was 29% off, and misses). The 20 prefactors of desorption were 1.5 decades off, mostly too high, which only just passes, but is no better than guessing one value for all. The 16 free-energy barriers to a first reaction on metals were 26% off, mostly too low, which misses (rev-vdW-DF2 was 26% off, mostly too low, and misses). The 14 free-energy barriers to a layer's decomposition on metals were 51% off, mostly too high, which misses, and is no better than guessing one value for all (rev-vdW-DF2 was 50% off, and misses). The worst was four times too high, in a perfect layer that left its fragments no free site, and 3 more layers gave no value. The 10 chances that a precursor reacts at a collision were 4.2 decades off, too high in 8, which misses, and is no better than guessing one value for all (rev-vdW-DF2 was 4.0 decades off, too high in 8, and misses). About half of those references are our estimates from the dose that saturates a face, whereas the calculation is for its best site. The 12 chances that H₂ or CH₄ reacts at a collision with a metal were 1.6 decades off, too high in 12, which passes (rev-vdW-DF2 was 1.0 decades off, too high in 10, and passes). The 43 full layers' densities were 27% off, which misses. On metals the outcome was right for 42 of 43 molecules that react on heating, and 18 of 27 that leave whole, which misses. Another 5 of its slowest cases hadn't ended. No rate was checked for a precursor of Mo, Ru or Hf, on a native oxide, or for any precursor on a layer.", "Outside the rates, energies are electronic ones, extrapolated to no smearing, with no zero-point, thermal or entropy terms and no spin–orbit coupling. They hold for this slab and coverage, and the slab's size wasn't varied for this case.", "The layer is one small, perfect patch, and its neighbours' rearranging adds noise to every energy. A molecule beside a gap, a step or an earlier loss may go much sooner. One that has made further bonds to the face or to its neighbours, which this layer leaves out, may go much later.", "These are calculated steps on ideal slabs, and no forecast of whether or where a film grows, even where the methods agree. A rule that we built on such steps called 22 of 50 published cases of selective deposition rightly (44%), where always saying “no selectivity” gets 25."], "doubts": ["This is one patch of 1.2 nm² of one glass, whose sites differ from each other and from other patches'.", "Some of these results are doubtful; see the notes after them."], "reactions": [{"sort": "leaving with a proton of the face's", "equation": "C₇H₅O₂* + H* → PhCOOH", "reacting_bonds": {"where_the_path's_search_began": "with the proton of an OH bonded to two Hf, for the third molecule that was tried", "bonds_to_form": ["H92–O152"], "bonds_to_break": ["O72–H92"], "bonds_free_to_break_or_stay": ["O150–Hf62", "O152–Hf71"]}, "outcome": "One saddle was found on the path.", "values": [{"quantity": "energy of the highest saddle, from the surface before it", "eV": {"r²SCAN+rVV10": 0.89, "HSE06-D3(BJ)": 0.87, "optB88-vdW": 0.8, "rev-vdW-DF2": 0.78, "ωB97M-V": 1.0}, "agreement": "The slab's 5 methods with dispersion agree on the sign, and span 0.22 eV, or 25% of r²SCAN+rVV10's value."}, {"quantity": "reaction energy with all the products on the surface, from the surface before it", "eV": {"r²SCAN+rVV10": 0.66, "HSE06-D3(BJ)": 0.64, "optB88-vdW": 0.57, "rev-vdW-DF2": 0.56, "ωB97M-V": 0.73}, "agreement": "The slab's 5 methods with dispersion agree on the sign, and span 0.17 eV, or 26% of r²SCAN+rVV10's value."}, {"quantity": "reaction energy with the by-product in the gas, from the surface before it", "eV": {"r²SCAN+rVV10": 1.83, "HSE06-D3(BJ)": 1.76, "optB88-vdW": 1.81, "rev-vdW-DF2": 1.46, "ωB97M-V": 2.05}, "agreement": "The slab's 5 methods with dispersion agree on the sign, and span 0.59 eV, or 32% of r²SCAN+rVV10's value."}, {"quantity": "desorption energy of the by-product, which includes the surface's relaxation afterwards, with no barrier searched for", "eV": {"r²SCAN+rVV10": 1.17, "HSE06-D3(BJ)": 1.12, "optB88-vdW": 1.25, "rev-vdW-DF2": 0.89, "ωB97M-V": 1.32}, "agreement": "The slab's 5 methods with dispersion agree on the sign, and span 0.43 eV, or 37% of r²SCAN+rVV10's value."}], "states": [{"state": "the path's start", "is": "a minimum", "energy_eV": 0.15, "lengths_Å": {"H92–O152": 1.97, "O72–H92": 0.97, "O150–Hf62": 2.21, "O152–Hf71": 2.37}}, {"state": "the saddle", "is": "a saddle", "energy_eV": 0.89, "lengths_Å": {"H92–O152": 1.07, "O72–H92": 1.46, "O150–Hf62": 2.34, "O152–Hf71": 3.48}, "angles_deg": {"O72–H92–O152": 149, "Hf71–O152–H92": 81}, "imaginary_wavenumber_per_cm": 467, "bonded_neighbours_Å": {"Hf62": "O42 2.01, O79 2.06, O77 2.07, O61 2.07, O53 2.19, O54 2.25, O150 2.34", "Hf71": "O56 2.03, O70 2.06, O79 2.06, O61 2.07, O67 2.12, O94 2.17", "O72": "Hf74 1.98, Hf55 2.11", "H92": "O152 1.07", "O150": "C151 1.24, Hf62 2.34", "O152": "H92 1.07, C151 1.30"}, "bader_charges_e": {"Hf62": 2.7, "Hf71": 2.71, "O72": -1.31, "H92": 0.67, "O150": -1.28, "O152": -1.26}, "gap_eV": {"r²SCAN+rVV10": 3.34, "HSE06-D3(BJ)": 4.41}, "dipole_e_Å": 0.97}, {"state": "the path's end", "is": "a minimum", "energy_eV": 0.66, "lengths_Å": {"H92–O152": 0.98, "O72–H92": 2.68, "O150–Hf62": 2.32, "O152–Hf71": 3.57}, "bonded_neighbours_Å": {"Hf62": "O42 2.00, O79 2.06, O77 2.07, O61 2.09, O53 2.19, O54 2.22, O150 2.32", "Hf71": "O56 2.04, O79 2.05, O70 2.06, O61 2.09, O67 2.13, O94 2.17", "O72": "Hf74 1.93, Hf55 2.03", "H92": "O152 0.98", "O150": "C151 1.23, Hf62 2.32", "O152": "H92 0.98, C151 1.32"}, "bader_charges_e": {"Hf62": 2.7, "Hf71": 2.72, "O72": -1.28, "H92": 0.63, "O150": -1.28, "O152": -1.19}, "gap_eV": {"r²SCAN+rVV10": 3.24, "HSE06-D3(BJ)": 4.32}, "dipole_e_Å": 0.96}, {"state": "the surface after the step", "is": "a minimum", "bonded_neighbours_Å": {"Hf62": "O42 1.97, O77 2.03, O61 2.05, O79 2.08, O54 2.17, O53 2.18", "Hf71": "O56 2.02, O70 2.05, O79 2.05, O94 2.11, O61 2.16, O67 2.17", "O72": "Hf74 1.93, Hf55 1.97"}, "bader_charges_e": {"Hf62": 2.66, "Hf71": 2.73, "O72": -1.27}, "gap_eV": {"r²SCAN+rVV10": 3.48, "HSE06-D3(BJ)": 4.53}, "band_edges_from_the_vacuum_eV": {"r²SCAN+rVV10": {"highest_filled": -5.39, "lowest_empty": -1.91}, "HSE06-D3(BJ)": {"highest_filled": -6.04, "lowest_empty": -1.51}}, "dipole_e_Å": 0.82}, {"state": "the leaving gas", "is": "a molecule of C₇H₆O₂", "lengths_Å": {"H92–O152": 0.97}, "bonded_neighbours_Å": {"H92": "O152 0.97", "O150": "C151 1.21", "O152": "H92 0.97, C151 1.36"}, "bader_charges_e": {"H92": 0.6, "O150": -1.22, "O152": -1.15}, "homo_lumo_gap_eV": {"r²SCAN+rVV10": 4.55, "HSE06-D3(BJ)": 5.33}}], "vibrations_at_its_top": {"method": "r²SCAN+rVV10, harmonic, with imaginary wavenumbers written as negative", "moving_atoms": "C7H6O4", "zero_point_energy_less_the_reactants_eV": -0.1, "wavenumbers_per_cm": [3195, 3181, 3169, 3156, 3133, 2115, 1638, 1628, 1602, 1527, 1480, 1382, 1372, 1350, 1213, 1186, 1170, 1122, 1110, 1058, 1052, 1022, 1017, 1000, 967, 898, 868, 824, 745, 733, 711, 674, 629, 584, 506, 486, 443, 424, 401, 315, 312, 266, 226, 167, 160, 149, 104, 86, 73, 65, -434]}, "positions_Å": {"the saddle": "O42 10.30 5.02 12.64; O53 10.98 3.09 14.18; O54 11.43 6.89 13.88; Hf55 4.61 5.43 17.67; O56 6.74 6.90 13.42; O61 8.23 4.84 14.63; Hf62 10.29 5.11 14.65; O67 7.91 8.71 14.89; O70 5.73 5.85 15.89; Hf71 7.51 6.67 15.29; O72 5.47 3.58 17.12; Hf74 4.95 2.00 16.04; O77 12.11 5.06 15.61; O79 9.55 6.78 15.60; H92 6.90 3.82 17.20; O94 7.63 7.34 17.34; O150 9.68 3.95 16.59; C151 9.03 4.23 17.61; O152 7.74 4.21 17.74; C153 9.70 4.64 18.86; C154 9.05 4.50 20.08; C155 9.73 4.81 21.25; C156 11.03 5.29 21.20; C157 11.67 5.46 19.97; C158 11.01 5.13 18.80; H159 8.04 4.13 20.10; H160 9.24 4.67 22.21; H161 11.55 5.52 22.12; H162 12.69 5.81 19.93; H163 11.51 5.21 17.84", "the surface after the step": "O42 10.28 5.02 12.58; O53 10.96 3.11 14.21; O54 11.42 6.88 13.87; Hf55 4.66 5.31 17.68; O56 6.78 6.88 13.45; O61 8.32 4.72 14.79; Hf62 10.30 5.16 14.55; O67 7.92 8.73 14.86; O70 5.80 5.67 15.91; Hf71 7.50 6.64 15.32; O72 4.94 3.41 17.26; Hf74 4.85 1.89 16.06; O77 12.00 5.04 15.66; O79 9.53 6.79 15.59; O94 7.34 7.64 17.17"}}], "other_sorts_that_were_searched": [{"sort": "loss of its tail with a proton of the face's", "equation": "C₇H₅O₂* + H* → C₆H₆ + CO₂*", "outcome": "The potential ranked it behind those above, so DFT didn't follow it."}], "rates": {"about": "Rates are by transition-state theory, from each named method's energies on r²SCAN+rVV10's structures, with a value for each temperature. The spread is the range of the methods' logarithms. rev-vdW-DF2 and optB88-vdW are close kin, so their agreement shows little. Gases are ideal, with their translation, rigid rotation, symmetry number and spin. Calculated vibrations are r²SCAN+rVV10's harmonic ones, of the whole molecule and of the surface's light atoms that it engages. A small imaginary one counts as real, and any under 50 cm⁻¹ is raised to that. Every site is taken to cover 0.2 nm², to match the calculated one, to ignore its neighbours and to trap each molecule that strikes it while it's empty. Desorption follows from that by detailed balance. “At once” marks a constant over kT/h, about 10¹³ s⁻¹, where this theory fails and no spread is given. A reaction's rate is how fast an unreacted site is converted for good, if that were its only reaction. A layer's group that leaves as a molecule counts as lost only once it's in the gas. Tunnelling, other conformers and a weakly bound molecule's free gliding are left out, so the spread isn't the whole error. These are single steps on an ideal face, and not rates of growth.", "celsius": [150, 250, 350, 450], "reactions": [{"equation": "C₇H₅O₂* + H* → PhCOOH", "vibrations": "calculated", "over_its_transition_state": {"log10_prefactor_per_second_at_250_C": 13.6, "arrhenius_activation_energy_eV_at_250_C": {"r²SCAN+rVV10": 0.81, "rev-vdW-DF2": 0.7, "optB88-vdW": 0.72, "HSE06-D3(BJ)": 0.79, "ωB97M-V": 0.92}, "log10_rate_constant_per_second": {"r²SCAN+rVV10": [4.0, 5.8, 7.1, 8.0], "rev-vdW-DF2": [5.3, 6.9, 7.9, 8.7], "optB88-vdW": [5.0, 6.7, 7.8, 8.6], "HSE06-D3(BJ)": [4.2, 6.0, 7.2, 8.1], "ωB97M-V": [2.6, 4.7, 6.2, 7.2], "spread": [2.7, 2.2, 1.7, 1.5]}}, "log10_reverse_rate_constant_per_second": {"r²SCAN+rVV10": [11.4, 11.7, 11.9, 12.1], "rev-vdW-DF2": [11.6, 11.9, 12.1, 12.2], "optB88-vdW": [11.4, 11.7, 11.9, 12.1], "HSE06-D3(BJ)": [11.5, 11.8, 12.0, 12.1], "ωB97M-V": [11.0, 11.4, 11.6, 11.8], "spread": [0.6, 0.5, 0.5, 0.4]}, "desorption_of_its_by_product": {"log10_prefactor_per_second_at_250_C": 19.0, "arrhenius_activation_energy_eV_at_250_C": {"r²SCAN+rVV10": 1.06, "rev-vdW-DF2": 0.79, "optB88-vdW": 1.14, "HSE06-D3(BJ)": 1.01, "ωB97M-V": 1.21}, "log10_rate_constant_per_second": {"r²SCAN+rVV10": [6.3, 8.8, 10.4, 11.6], "rev-vdW-DF2": [9.7, 11.5, 12.7, "at once"], "optB88-vdW": [5.5, 8.1, 9.8, 11.1], "HSE06-D3(BJ)": [7.0, 9.3, 10.8, 11.9], "ωB97M-V": [4.6, 7.4, 9.2, 10.6], "spread": [5.1, 4.1, 3.5, null]}}, "log10_rate_per_site_per_second": {"r²SCAN+rVV10": [-1.1, 2.8, 5.5, 7.3], "rev-vdW-DF2": [3.3, 6.3, 7.8, 8.7], "optB88-vdW": [-0.9, 3.0, 5.7, 7.5], "HSE06-D3(BJ)": [-0.3, 3.5, 6.0, 7.7], "ωB97M-V": [-3.7, 0.8, 3.8, 5.9], "spread": [7.0, 5.5, 4.0, 2.8]}}]}, "notes_on_the_results": {"doubts": ["The step C₇H₅O₂* + H* → PhCOOH uses up a cell's 2 remaining acidic H, so by itself it can take at most 2 of its 6 molecules, and only thins the layer.", "The layer is crowded, in that its weakest molecule gains 0.4 eV less than a lone one in r²SCAN+rVV10. Any one molecule's loss can relieve that, so a fast loss may only thin the layer."]}, "run_times": ["r²SCAN+rVV10 relaxation, with the learned potential PET-MAD choosing the steps, 2 runs (162 to 177 atoms): 84 to 202 s each on 16 vCPUs (AMD EPYC, Intel Xeon).", "r²SCAN+rVV10 single point, with a search for lower electronic states, 7 runs (162 to 177 atoms): 214 to 1,076 s each on 16 vCPUs (AMD EPYC, Intel Xeon).", "search for the step's paths with the learned potential PET-MAD and D3(BJ), 2 runs (177 atoms): 5,023 to 6,962 s each on 32 vCPUs (AMD EPYC).", "r²SCAN+rVV10 search for saddles and their ends in the DFT code, with the learned potential PET-MAD choosing the steps (177 atoms): 2,931 s on 16 vCPUs (Intel Xeon).", "r²SCAN+rVV10 relaxation of a molecule in the DFT code, with the learned potential PET-MAD choosing the steps (15 atoms): 72 s on 8 vCPUs (Intel Xeon).", "r²SCAN+rVV10 single point of a molecule in the DFT code, with a search for lower electronic states (15 atoms): 107 s on 8 vCPUs (Intel Xeon).", "rev-vdW-DF2 single point of a molecule in the DFT code, with a search for lower electronic states (15 atoms): 67 s on 8 vCPUs (Intel Xeon).", "optB88-vdW single point of a molecule in the DFT code, with a search for lower electronic states (15 atoms): 46 s on 8 vCPUs (Intel Xeon).", "HSE06-D3(BJ) single point of a molecule in the DFT code, with a search for lower electronic states (15 atoms): 91 s on 8 vCPUs (Intel Xeon).", "ωB97M-V single point of a molecule in the DFT code, with a search for lower electronic states (15 atoms): 228 s on 8 vCPUs (Intel Xeon).", "rev-vdW-DF2 single point, with a search for lower electronic states (177 atoms): 149 s on 16 vCPUs (Intel Xeon).", "optB88-vdW single point, with a search for lower electronic states (177 atoms): 167 s on 16 vCPUs (Intel Xeon).", "HSE06-D3(BJ) single point, with a search for lower electronic states (177 atoms): 1,669 s on 16 vCPUs (Intel Xeon).", "ωB97M-V single point, with a search for lower electronic states (177 atoms): 4,260 s on 16 vCPUs (Intel Xeon).", "rev-vdW-DF2 single points on 3 structures in the DFT code, with a search for lower electronic states (177 atoms): 185 s on 16 vCPUs (AMD EPYC).", "optB88-vdW single points on 3 structures in the DFT code, with a search for lower electronic states (177 atoms): 451 s on 16 vCPUs (Intel Xeon).", "HSE06-D3(BJ) single points on 3 structures in the DFT code, with a search for lower electronic states (177 atoms): 5,983 s on 16 vCPUs (Intel Xeon).", "ωB97M-V single points on 3 structures in the DFT code, with a search for lower electronic states (177 atoms): 11,239 s on 16 vCPUs (Intel Xeon).", "r²SCAN+rVV10 force constants by finite differences in the DFT code, 9 runs (162 to 177 atoms): 144 to 2,418 s each on 16 vCPUs (AMD EPYC, Intel Xeon).", "r²SCAN+rVV10 force constants by finite differences in the DFT code (15 atoms): 408 s on 8 vCPUs (AMD EPYC)."]}